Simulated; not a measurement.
{"formula": "YbNiGa", "space_group": "Pnma", "property": "optical response and colour of a metal", "method": {"name": "r²SCAN", "program": "dft", "known_error": "In our tests on 21 metals, its reflectance near 633 nm missed the measured one by 4 percentage points in the median, but by 19 to 28 in copper, TiN and AuAl₂, and in an earlier test by 38 in VN."}, "notes": ["The spectrum is that of independent particles, without local fields or spin–orbit coupling. The free electrons' damping isn't calculated, but taken as 0.1 eV. The transitions between bands are smeared by 0.1 eV, and their lifetimes, which would smooth peaks and dips, are left out.", "A reflectance is a flat surface's at normal incidence, and the colour is that of its mirror reflection in daylight. They and ε are means over polarisations. The film is free-standing and has that mean ε, and the sunlight is AM1.5G. The sphere is far smaller than the wavelength, and a value for a range is a mean over photon energy.", "Correlation, which makes the electrons of a narrow f band heavier, is left out, so the real plasma energies are probably lower. r²SCAN misplaces the f levels of Yb, so the transitions from or to them are unreliable.", "The lowest plasmon is taken as the first energy at which ε₁ rises through zero with an ε₂ under 2, or under 5 if that zero is sharp. The strongest peak of energy loss can lie far higher. Over 8 eV ε₁ often grazes zero, so the plasmon can be many eV wide, and another zero could have counted. Its energy hasn't been tested against measurement.", "The remaining notes are on the crystal's structure and ground state.", "One compound that might be among its lowest competing phases, Yb₂Ni₅Ga₅ (structure by analogy, space group Pm, with 36 atoms in its primitive cell), went uncalculated, so the energy above the hull may be too low.", "r²SCAN binds trivalent Yb too weakly, by about 0.6 eV for each Yb atom beyond its usual error, and divalent YbCl₂ by 0.4, in our tests against measurement. It also puts Yb's filled 4f levels too high, which narrows the gap of a compound of divalent Yb or closes it."], "caution": "The crystal's structure or ground state is in some doubt; see the notes after the results.", "values": {"unscreened_plasma_energy_of_free_electrons_eV": 3.28, "least_unscreened_plasma_energy_over_polarisations_eV": 2.37, "polarisation_of_plasmon_and_onset": "along b", "lowest_plasmon_eV": 14.1, "interband_onset_eV": null, "reflectance_percent": {"450 nm": 56, "550 nm": 56, "633 nm": 57, "650 nm": 57}, "permittivity_at_633_nm": {"ε1": -4.1, "ε2": 17}, "interband_ε2": {"0.5 eV": 88, "0.75 eV": 68, "1 eV": 39, "1.25 eV": 28, "1.5 eV": 20, "2 eV": 17, "3 eV": 10, "5 eV": 5.0}, "plasmonic_quality_−ε1/ε2_at_633_nm": 0.24, "colour_CIELAB": {"L*": 80, "a*": 0, "b*": 1, "C*": 1}, "sunlight_absorbed_by_an_opaque_piece_percent": 37, "daylight_through_a_10_nm_film_percent": 26, "width_of_hyperbolic_range_eV": 0.0, "absorption_of_a_small_sphere_in_water_um2_per_um3": {"400 to 700 nm": 20, "700 to 1350 nm": 5.3}, "mean_interband_ε2_from_800_to_2500_nm": 45}, "structure": {"cell": {"a": 6.772, "b": 4.214, "c": 7.303}, "sites": [["Yb", "4c", 0.0181, 0.25, 0.1885], ["Ni", "4c", 0.2945, 0.25, 0.8952], ["Ga", "4c", 0.1668, 0.25, 0.5742]], "relaxed_in": "r²SCAN", "starting_structure": "a calculated one from the Materials Project"}, "ground_state": {"method": "r²SCAN", "program": "dft", "energy_above_hull_meV_per_atom": 0, "magnetic_order": "none"}, "notes_on_the_results": {"notes": ["The free electrons' plasma energy is 3.28 eV (3.4 along a, 3.8 along b and 2.4 along c). The plasmon is given for light polarised along b, where the crystal conducts best. That polarisation's ε₁ first rises through zero at 5.17 eV, but with an ε₂ of 3.9 that is too damped to count as a plasmon. With such a loss a zero counts only if its width is under a fifth of its energy, and this one's width is 1.64 eV. The lowest zero that is sharp, or has little loss, is the plasmon at 14.10 eV.", "For light polarised along b, the ε₂ of the transitions between bands is already over 1 at 0.3 eV, the lowest energy that is looked at, so no onset is given. A clear window, in which it stays under 1 just above the plasmon, is looked for only where the plasmon lies under 5 eV.", "At 633 nm, depending on the polarisation, it reflects 56% along a, 59% along b and 55% along c, a contrast of 4 points.", "The absorption of a small sphere of it in water has no strong, clear peak between 0.5 and 5 eV, but rises to 90 μm² per μm³ by 5 eV. The sphere's plasmon needs ε₁ near −3.5 and a small ε₂.", "From 5.18 eV to 6.95 eV, ε₁ is negative for one polarisation and positive for another. But to count as hyperbolic it has to be larger in size than ε₂ in both, and no such range is 0.05 eV wide. Within that stretch it comes nearest at 5.36 eV, where ε is −1.4 + 4.4i along a, 0.83 + 4.5i along b and −1.9 + 4.9i along c.", "The remaining notes are on the crystal's structure and ground state.", "Learned potentials relaxed some other structures of this formula and put them higher, and DFT didn't calculate them, so one may still be lower.", "Spin–orbit coupling takes the ground state's density of states at the Fermi level from 1.08 to 1.72 per eV per atom. So large a change may come from a sharp peak, and is then unreliable."]}, "run_times": {"this_property": ["r²SCAN single point with independent-particle optics (12 atoms, 300 k-points, 150-point k-mesh for the optics, 214 bands, k·p interpolation between the k-points): 3.6 min on 4 vCPUs (AMD EPYC)."]}}